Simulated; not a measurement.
{"film": "amorphous ZrSiO₄", "guest": "Ta", "charge": "0", "method": "Plane-wave PAW DFT in our DFT code, at Γ, in fixed periodic cells with one added atom of the guest. Many starts were proposed by a learned potential, and r²SCAN found every structure here, with a cutoff of 330 eV, coarse grids and a held total spin. Energies are single points at those structures, with a free spin and the program's search for lower electronic states, in r²SCAN, r²SCAN+rVV10 and PBEsol at 570 eV, and in HSE06 and DD-PBE0 at 510 eV. (The cutoffs are smooth, and the program's warnings quote their upper ends, 10% higher.) Another method may prefer another site, spin or path than r²SCAN's. DD-PBE0 is PBE0 with 1/ε∞ of exact exchange, here 0.3. A full shell with a wide gap was tested for a magnetic state only in r²SCAN. There is no spin–orbit coupling, and no thermal or zero-point term. A cell's highest filled and lowest empty Kohn–Sham levels are given where they lie at the guest, shifted for its images, which can put them outside the gap.", "cells": "The film is modelled by 6 periodic cells, with no surface, which were chosen from 8 for a low energy, a wide gap and few dangling bonds. First the learned potential PET-MAD-S 1.6 quenched them from the melt at a median rate of about 70 K/ps, with springs to keep hot anions from pairing. r²SCAN, in an earlier build of our DFT code, then aged each by keeping whichever of over 100 local disturbances lowered it, and r²SCAN+rVV10 relaxed it to zero stress. This record uses 2 of them.", "check_against_measurements": "This film and charge haven't been checked. In the method's main check, which it missed, singly charged ions' barriers in SiO₂ and As₂Se₃ were about a quarter too low. Six looser comparisons were from 56% too low to 31% too high, and four disputed or doubtful measurements were missed by factors of 2 to 9.", "known_errors": "Cells' barriers scatter by a median 21% of their mean. A missed chain leaves a barrier too high, and a missed site too low. Searched twice as hard from another seed, 11 barriers under 2.8 eV moved by a mean of 7% (37% at worst). Higher ones are usually too high: 11 moved by a mean of 12% (39% at worst), mostly downwards. The RPA, at r²SCAN's structures, differed from 113 full shells' barriers by a mean of 4%, and VASP's r²SCAN from 14 barriers by 1%. In cells four times as large, 9 barriers at charge +1 moved by a mean of 1.4%, and 3 other saddles weren't found again. Real films have rarer and deeper traps, and other defects, than a few small cells do.", "film_alone": {"atoms_in_a_cell": {"O": 72, "Si": 18, "Zr": 18}, "density_g_per_cm3": 3.84, "r²SCAN_permittivity_at_Γ_as_a_median_of_three_cells": {"static": 10.43, "optical": 3.29}, "gap_at_Γ_eV": {"r²SCAN": 4.34, "r²SCAN+rVV10": 4.32, "PBEsol": 3.81, "HSE06": 5.51, "DD-PBE0": 6.78}}, "definitions": "A cell's barrier is the highest top on the lowest chain of hops found that takes the guest from its lowest site to a site at least 10 Å away, and counts from the lowest site. The search, in r²SCAN, pulled the guest from the low sites in many directions, ran elastic bands between some of them, converged the saddles that mattered, and relaxed to both sides of each. The other methods were run only at the first site and r²SCAN's one or two highest tops, so they can miss their own highest. It's that atom's own barrier, with no field and no other defect. The charge is the whole cell's, and the barrier has no correction for its images. The film's strain energy is that of its atoms as they stand, with the guest taken away, over the untouched film. Its lasting change compares the last site with the first, each emptied and relaxed. Two of the film's atoms count as bonded up to 0.33 Å over their covalent radii's sum, unless both are Si, Ge, B or P and they share two or more N, O or C neighbours. A bond is listed as broken or made only if their distance also changes by over 0.5 Å, and a metal's contacts with metals, Si or Ge aren't listed.", "this_charge's_mean_energy_over_the_stablest_at_mid-gap_eV": {"r²SCAN": 5.16, "HSE06": 6.43}, "methods_spread_percent_of_r²SCAN's": 9, "methods_agree_on_the_cells'_order": true, "rates": {"about": "log₁₀ of the rate a second of such a move, from each method's mean barrier, with an assumed prefactor of 10¹³ a second, no field, and the film and the charge unchanged. An error of 0.2 eV is 1.5 powers of ten at 400 °C.", "100 °C": {"r²SCAN": -31.3, "r²SCAN+rVV10": -31.7, "PBEsol": -29.3, "HSE06": -32.0, "DD-PBE0": -33.2, "r²SCAN's_slowest_and_fastest_cells": [-34.9, -27.8]}, "400 °C": {"r²SCAN": -11.6, "r²SCAN+rVV10": -11.8, "PBEsol": -10.4, "HSE06": -11.9, "DD-PBE0": -12.6, "r²SCAN's_slowest_and_fastest_cells": [-13.5, -9.6]}}, "by_cell": {"cell 2": {"search": "6 paths that a learned potential proposed, 326 pulls and 16 bands met 209 sites and 34 converged saddles, in 14,673 force calls, of which the last 5,640 gained little or nothing.", "r²SCAN": {"lowest_site": {"film's_bonds_changed": {"broken": {"Zr–O": 10}, "made": {"Zr–O": 8}}, "guest's_Bader_charge_e": 1.33, "cell's_moment_μB": 1.0, "guest's_Hirshfeld_moment_μB": 0.43, "highest_filled_level": {"over_the_film's_valence_edge_eV": 2.57, "share_on_the_guest": 0.33}, "lowest_empty_level": {"over_the_film's_valence_edge_eV": 3.62, "share_on_the_guest": 0.33}, "film's_strain_energy_eV": 9.49}, "highest_top": {"distance_from_the_lowest_site_Å": 0.5, "film's_bonds_changed_since_then": {"broken": {"Zr–O": 3}, "made": {"Zr–O": 3}}, "neighbours_Å": "O 1.93, O 2.01, O 2.15, O 2.27, Zr 2.75", "guest's_Bader_charge_e": 1.15, "cell's_moment_μB": 1.0, "guest's_Hirshfeld_moment_μB": 0.38, "highest_filled_level": {"over_the_film's_valence_edge_eV": 2.64, "share_on_the_guest": 0.44}, "lowest_empty_level": {"over_the_film's_valence_edge_eV": 3.65, "share_on_the_guest": 0.26}, "film's_strain_energy_eV": 7.31}, "hops": [{"top_eV": 3.54, "top_is": "the highest point of a pull or a band, as no saddle converged", "neighbours_at_the_top_Å": "O 1.93, O 2.01, O 2.15, O 2.27, Zr 2.75", "next_site_eV": 0.42, "neighbours_there_Å": "O 1.95, O 2.07, O 2.10, O 2.15, O 2.53, Zr 2.80", "guest_moves_Å": 0.3, "film's_largest_move_Å": 2.7, "lesser_sites_passed": 2}, {"top_eV": 3.34, "neighbours_at_the_top_Å": "O 2.01, O 2.06, O 2.06, O 2.17, O 2.19, O 2.83, O 2.90", "next_site_eV": 1.92, "neighbours_there_Å": "O 2.17, O 2.17, O 2.18, O 2.19, O 2.29, O 2.36, O 2.36", "guest_moves_Å": 3.9, "film's_largest_move_Å": 1.4, "lesser_sites_passed": 5}, {"top_eV": 3.32, "neighbours_at_the_top_Å": "O 2.01, O 2.03, O 2.13, O 2.17, O 2.20, Zr 2.62, O 2.81", "next_site_eV": 1.39, "neighbours_there_Å": "O 2.07, O 2.07, O 2.08, O 2.09, O 2.12, O 2.31, O 2.32, Zr 2.57", "guest_moves_Å": 2.8, "film's_largest_move_Å": 1.2, "lesser_sites_passed": 5}, {"top_eV": 3.07, "top_is": "the highest point of a pull or a band, as no saddle converged", "neighbours_at_the_top_Å": "O 2.05, O 2.05, O 2.18, O 2.26, O 2.33, O 2.61, Zr 2.62", "next_site_eV": 0.5, "neighbours_there_Å": "O 1.99, O 2.14, O 2.14, O 2.15, O 2.20, O 2.32, Zr 2.80", "guest_moves_Å": 1.3, "film's_largest_move_Å": 0.7}, {"top_eV": 2.57, "neighbours_at_the_top_Å": "O 2.08, O 2.15, O 2.19, O 2.19, O 2.20, Zr 2.62, O 2.88", "next_site_eV": 1.36, "neighbours_there_Å": "O 2.01, O 2.12, O 2.17, O 2.18, O 2.26, Zr 2.58", "guest_moves_Å": 2.9, "film's_largest_move_Å": 1.1, "lesser_sites_passed": 6}, {"top_eV": 2.76, "top_is": "the highest point of a pull or a band, as no saddle converged", "neighbours_at_the_top_Å": "O 1.96, O 2.05, O 2.42", "next_site_eV": 2.13, "neighbours_there_Å": "O 1.94, O 2.12, O 2.22", "guest_moves_Å": 2.0, "film's_largest_move_Å": 0.9, "lesser_sites_passed": 1}], "film's_bonds_changed_at_the_end": {"broken": {"Zr–O": 8}, "made": {"Zr–O": 8}}, "lasting_change_in_the_film_eV": -0.72}}}, "doubts": ["Some of these results are doubtful; see the notes after them."], "notes_on_the_results": {"doubts": ["At the highest top in cell 1, the state in r²SCAN, r²SCAN+rVV10, HSE06 and DD-PBE0 has a moment of about 3 μB, but the structure was found with 1.", "In cell 1 the guest leaves the film damaged, so a lower way probably exists, which may be a collective one.", "The highest top in cell 2 is the highest point of a pull or a band, as no saddle converged, so it's rough, and more often too high than too low.", "In the single step over the highest top in cell 2, one of the film's atoms moves 2.6 Å, and the guest only 0.3 Å. That may be what frees the guest, or a lower chain may avoid it."]}, "run_times": ["further relaxations at one charge, in r²SCAN at the searches' cutoff, in our DFT code, 2 runs (109 atoms): 169 to 195 s each on one H100.", "a stretch of the search for hops, in r²SCAN at the searches' cutoff, in our DFT code, 5 runs (109 atoms): 962 to 2,947 s each on one H100.", "searches for saddles and their ends with a learned potential, and not DFT, 4 runs (109 atoms): 710 to 872 s each on one shared H100.", "saddles from proposed paths, in r²SCAN at the searches' cutoff, in our DFT code, 2 runs (109 atoms): 357 to 416 s each on one H100.", "bands that could complete a lower chain, in r²SCAN at the searches' cutoff, in our DFT code, 3 runs (109 atoms): 49 to 106 s each on one H100.", "single points in r²SCAN, with the search for lower states, in our DFT code, 8 runs (108 to 109 atoms): 76 to 1,077 s each on 8 vCPUs (AMD EPYC 9755).", "single points in r²SCAN, then r²SCAN+rVV10, then PBEsol, with the search for lower states, in our DFT code, 5 runs (109 atoms): 281 to 710 s each on 8 vCPUs (AMD EPYC 9755).", "single points in HSE06, then DD-PBE0, with the search for lower states, in our DFT code, 5 runs (109 atoms): 32 to 74 s each on one H100.", "relaxations of the film with the guest taken out, in r²SCAN at the searches' cutoff, in our DFT code, 2 runs (108 atoms): 340 to 365 s each on 4 vCPUs (AMD EPYC 9755)."]}